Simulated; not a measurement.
{"formula": "CsCuZrS3", "space_group": "Cmcm", "property": "relaxed structure and ground state", "method": {"name": "r²SCAN+D3", "program": "dft", "in_general": "The crystal is relaxed with density functional theory in a plane-wave PAW code, using r²SCAN+D3, with spin. That is r²SCAN, a meta-GGA functional, with the D3(BJ) correction for dispersion forces. DFT starts from a learned potential's guess (PET-MAD or PET-OMat) where that lies near the starting structure, and from the starting structure too where the guess goes far. A few collinear magnetic orders are tried wherever a moment survives, and the relaxation keeps the starting symmetry unless such an order lowers it. All this is at 0 K, for perfectly ordered crystals, without zero-point energy, spin–orbit coupling or a Hubbard U. D3 adds an attraction between pairs of atoms, whose strength goes by their elements and their numbers of neighbours. It is used with Becke–Johnson damping and without its three-body term. D4 has one, but its pair terms differ too, since they depend on charges and have other fitted numbers. In the binding between layers, chains or molecules, that difference outweighed the triples in about half of 38 crystals that we compared. For some elements the pairs' strength can change abruptly with the number of neighbours, which put steps of up to 75 meV per atom in the energies of their measured crystals as we scaled the cells. Such steps turned up with Cr, Mn, Fe, Co, Ni, Ge, Mo, Tc, Ru, Pd, In, Sn, W, Re, Tl and Pb, though seldom with some of them."}, "structure": {"cell": {"a": 3.762, "b": 15.322, "c": 9.809}, "sites": [["Cs", "4c", 0, 0.2581, 0.25], ["Cu", "4c", 0, 0.5347, 0.25], ["Zr", "4a", 0, 0, 0], ["S", "4c", 0, 0.9455, 0.25], ["S", "8f", 0, 0.3884, 0.5516]], "relaxed_in": "r²SCAN+D3", "starting_structure": "a calculated one from the Alexandria database", "before_relaxation": {"space_group": "Cmcm", "cell": {"a": 3.808, "b": 15.649, "c": 9.885}, "sites": [["Cs", "4c", 0, 0.2571, 0.25], ["Cu", "4c", 0, 0.532, 0.25], ["Zr", "4a", 0, 0, 0], ["S", "4c", 0, 0.9441, 0.25], ["S", "8f", 0, 0.3905, 0.5526]]}}, "values": {"volume_Å3_per_atom": 23.56, "density_g_per_cm3": 4.51, "formation_energy_eV_per_atom": -1.509, "band_gap_eV": 0.86, "least_direct_gap_eV": 0.86, "magnetic_order": "none"}, "notes_on_the_results": {"notes": ["Relaxed CsCuZrS₃: space group Cmcm, 12 atoms in the primitive cell, 23.56 Å³ per atom, 4.51 g/cm³", "Neighbours: Cs has 8 S (2 at 3.43, 4 at 3.52 and 2 at 3.57 Å). Cu has 4 S (2 at 2.28 and 2 at 2.33 Å) and 4 Zr at 3.14 Å [CuS₄ tetrahedron, angles 108 to 118°]. Zr has 6 S at 2.59 Å and 4 Cu at 3.14 Å [ZrS₆ octahedron, angles 87 to 93°]. S1 has 2 Cu at 2.33 Å (108° apart), 2 Zr at 2.59 Å and 2 Cs at 3.43 Å. S2 has 1 Cu at 2.28 Å, 2 Zr at 2.59 Å and 3 Cs (2 at 3.52 and 1 at 3.57 Å). The shortest Cs–Cs distance is 3.76 Å, Cu–Cu 3.76 Å, Zr–Zr 3.76 Å and Cs–Cu 3.91 Å.", "Formation energy: −1.509 eV per atom, from bcc Cs (space group Im-3m), fcc Cu (space group Fm-3m), ω-Zr (space group P6/mmm; r²SCAN+D3 puts this form 16 meV per atom lower than hcp Zr) and orthorhombic S₈ (space group Fddd).", "Magnetism: no moments survive from a start with parallel spins.", "Band gap (r²SCAN+D3): 0.86 eV, direct, at Γ."]}, "run_times": {"this_calculation": ["The learned potential PET-MAD, first guess at the structure, which DFT may not use (12 atoms): 10 s on 4 vCPUs (Intel Xeon).", "r²SCAN+D3 single point, 3 runs (12 atoms): from 11 s (48 k-points, spin-polarised) to 13 s (160 k-points) on 4 vCPUs (AMD EPYC), summing to 35 s.", "r²SCAN+D3 relaxation (12 atoms, 81 k-points, 6 steps): 24 s on 16 vCPUs (Intel Xeon).", "r²SCAN+D3 single point with band energies (12 atoms, 80 k-points, bands at 118 k-points): 8 s on 16 vCPUs (AMD EPYC).", "r²SCAN+D3 single point with band energies (12 atoms, 80 k-points, bands at 4 k-points): 9 s on 4 vCPUs (AMD EPYC).", "s-dftd3, D3 dispersion energies at several volumes (12 atoms): 1 s on 4 vCPUs (AMD EPYC).", "Together these used 12 vCPU-minutes."]}}